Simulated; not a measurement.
{"material": "amorphous Ti₂₈W₂₈Co₂₇N₁₇", "nominal_atomic_percent": {"Co": 27.0, "N": 17.0, "Ti": 28.0, "W": 28.0}, "how_its_cells_were_made": "The learned potential PET-OMat-S 1.0 cooled 6 melts of about 100 atoms (starting temperature 3600 to 3900 K) at 78 to 85 K/ps, with its pressure corrected to DFT's, to 45% of their starting temperature, and then to 300 K in a few ps. VASP, in r²SCAN at one k-point, with collinear spin from a ferromagnetic start, then relaxed each glass's atoms and volume at 0 K. Springs keep nitrogen atoms from pairing while a cell is hot, so a real melt might lose that nitrogen as gas. So fast a quench leaves more disorder than a real glass has, and the composition may really crystallise or unmix.", "cell": "Number 4 of 6. One cell's values scatter about the glass's.", "atoms_in_the_cell": {"Co": 27, "N": 17, "Ti": 28, "W": 28}, "structure": {"method": "A learned potential's quench, relaxed in r²SCAN by VASP.", "cubic_cell_side_angstrom": 10.895, "positions_angstrom": {"Co": [[5.56, 5.67, 4.04], [3.45, 7.02, 6.54], [4.59, 3.71, 2.83], [4.31, 9.05, 1.73], [5.93, 10.84, 1.41], [7.26, 3.69, 10.18], [10.45, 1.14, 10.41], [9.36, 5.69, 4.03], [0.63, 3.5, 10.89], [5.63, 4.7, 0.79], [9.97, 3.0, 6.7], [3.2, 5.8, 4.61], [1.42, 7.73, 9.73], [1.93, 10.46, 6.64], [2.14, 1.83, 9.94], [1.69, 8.23, 5.68], [3.03, 4.73, 7.19], [3.99, 0.39, 0.18], [2.54, 8.57, 7.93], [4.15, 9.4, 6.46], [10.33, 0.67, 3.8], [5.27, 3.25, 6.92], [3.46, 6.54, 8.87], [5.38, 7.78, 5.25], [0.34, 9.39, 8.43], [7.71, 7.85, 9.73], [1.16, 6.69, 3.55]], "N": [[1.86, 5.84, 1.89], [3.66, 10.19, 3.33], [6.92, 8.76, 4.69], [3.98, 5.3, 10.88], [2.27, 2.1, 3.74], [10.12, 1.09, 6.79], [0.32, 6.76, 10.89], [5.61, 9.62, 7.74], [0.14, 3.47, 1.94], [1.01, 0.07, 4.86], [7.87, 2.69, 4.16], [2.47, 1.1, 0.97], [4.37, 1.9, 5.86], [7.48, 0.6, 7.13], [0.22, 9.23, 1.44], [6.19, 6.09, 1.87], [8.9, 4.82, 2.27]], "Ti": [[3.86, 6.01, 2.02], [3.38, 3.39, 4.91], [10.5, 10.17, 6.1], [0.58, 1.07, 8.2], [0.85, 2.01, 5.38], [3.42, 8.31, 3.99], [8.53, 1.27, 5.57], [7.66, 6.88, 5.48], [9.19, 3.08, 0.98], [7.25, 9.54, 6.54], [0.79, 9.55, 3.5], [7.98, 6.08, 0.85], [1.45, 10.43, 0.04], [5.44, 0.62, 7.03], [1.94, 5.47, 10.6], [0.92, 1.69, 2.06], [3.73, 1.25, 2.52], [5.7, 10.22, 3.78], [9.79, 3.33, 3.71], [5.55, 7.12, 10.83], [5.83, 2.23, 4.46], [1.54, 7.79, 1.32], [1.85, 4.08, 2.86], [10.02, 8.39, 10.64], [10.68, 5.49, 1.58], [5.28, 5.48, 6.32], [3.15, 0.44, 4.94], [8.92, 10.86, 8.47]], "W": [[7.32, 2.48, 7.92], [9.48, 3.1, 9.19], [9.88, 5.64, 9.72], [1.06, 6.53, 7.62], [6.05, 2.31, 1.2], [3.24, 10.75, 8.68], [7.64, 9.25, 1.0], [7.82, 1.14, 2.75], [5.6, 7.62, 8.04], [5.92, 9.95, 9.76], [0.85, 5.0, 5.49], [10.36, 7.55, 5.29], [9.15, 7.95, 7.72], [9.76, 10.77, 1.5], [8.65, 9.64, 4.01], [5.11, 1.9, 9.45], [7.3, 5.56, 8.42], [3.59, 3.19, 0.46], [6.58, 7.73, 2.86], [9.65, 7.92, 2.57], [3.07, 2.2, 7.51], [4.9, 4.5, 9.17], [3.53, 8.73, 10.35], [9.53, 5.31, 6.99], [7.58, 4.03, 5.75], [7.12, 4.22, 2.91], [0.98, 3.88, 8.31], [7.71, 1.02, 10.56]]}}, "density": {"method": "The volume that VASP's r²SCAN gave after the learned potential's quench.", "known_error": "Against 31 measured amorphous metals it was 3% high on average, and its root-mean-square error in a change was 9%.", "g_per_cm3": 10.7}}